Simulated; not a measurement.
{"conductor": "Cu (fcc)", "boundary": "Σ3 (55-7)/(-1-13)[1-10] asymmetric tilt boundary", "disorientation_deg": 60.0, "series": ["The resistance of grain boundaries in Cu (fcc): the misorientation of the (111) twin, on other planes through [1-10]", "The resistance of the Σ3 (55-7)/(-1-13)[1-10] asymmetric tilt boundary in cubic conductors"], "method": "Landauer transmission at zero bias between two semi-infinite perfect crystals, from plane-wave PAW DFT in our DFT code, in r²SCAN, PBEsol and LAK (the meta-GGA of Lebeda, Aschebrock and Kümmel), all on one structure. The junction's potential comes from a slab of 155 atoms, with about 15 Å or more of each crystal, k-points that span 38 Å or more, a Gaussian smearing of 0.1 eV and no search for lower electronic states. The program then solved that slab again with Fermi–Dirac occupations at 300 K, on k-points that it chose for an error of 1% in the resistance (820 inequivalent ones in r²SCAN, where the table of runs counts the first run's). Each crystal's potential comes from a bulk run of its own. The plane waves fade out smoothly around 450 eV in r²SCAN, 360 eV in PBEsol and 570 eV in LAK. The conductance per area, G, is averaged over the electrons' energies at 300 K, with the atoms at rest, and is summed over 1,164 inequivalent k-points in r²SCAN, which the program refined. With G₁ and G₂ the perfect crystals' ballistic conductances, the specific resistance is 1/G − (1/G₁ + 1/G₂)/2, a formula that takes the arriving electrons' directions to be randomised. 1 fΩ m² is 10⁻¹⁵ Ω m².", "structure_found_by": "The clean boundary is flat, ordered and at 0 K. 6,065 trials on interatomic potentials, ranked by the learned potential PET-MAD, proposed its forms. r²SCAN relaxed the best in a periodic bicrystal, whose boundaries are about 12 Å apart, and this is the lowest that ended soundly, or the simplest that ties with it. It was then set between two perfect crystals at r²SCAN's lattice, which were held at the offset of that bicrystal's grains, and r²SCAN relaxed the 26 Å between them again, in a slab with about 7 Å or more of each.", "tests": "On 15 ordered grain boundaries in 11 conductors, 25 Å of each crystal in the slab changed the resistance by at most 0.5%. Relaxing a region about 10 Å thicker around each of those boundaries changed its resistance by at most 2%. As a second code, SIESTA with TBtrans repeated 200 of our smaller ordered boundaries in PBEsol, on the same structures and by the same formula. Of those, 95 had a guest, and 183 were drawn at random. It gave no result on 2 more. Our DFT code's whole resistance differed from SIESTA's by a median 1.3%, and by at most 20%.", "lab_check": "This method missed its lab check. As a share of what measured polycrystals show for each boundary crossed, which is itself uncertain by up to twofold, the median resistance of clean coincidence boundaries was about 90% in Al, 20% in Cu and 20% in Ni. Against less certain measurements it was about 50% in Au and 80% in Mo. Aluminium's coherent twin resisted 9 times as much as in its one measurement, in each of two programs. Earlier studies by this method missed too, as real boundaries in bulk metals resisted more than the calculated ones.", "results": {"r²SCAN": {"specific_resistance_fOhm_m2": 0.117, "conductance_per_fOhm_m2": 0.9946, "perfect_crystal's_ballistic_conductance_per_fOhm_m2": {"lower grain": 1.12, "upper grain": 1.13}, "percent_of_channels_reflected": {"lower grain": 10.9, "upper grain": 12.4}, "percent_that_must_reflect_for_want_of_a_channel_at_the_same_wavevector_of_this_cell": {"lower grain": 2.0, "upper grain": 4.0}, "program's_estimate_of_the_k_sum's_error_in_the_conductance_percent": 0.4}, "PBEsol": {"specific_resistance_fOhm_m2": 0.118, "conductance_per_fOhm_m2": 0.995, "perfect_crystal's_ballistic_conductance_per_fOhm_m2": {"lower grain": 1.12, "upper grain": 1.14}, "percent_of_channels_reflected": {"lower grain": 10.9, "upper grain": 12.5}, "percent_that_must_reflect_for_want_of_a_channel_at_the_same_wavevector_of_this_cell": {"lower grain": 2.0, "upper grain": 4.0}, "program's_estimate_of_the_k_sum's_error_in_the_conductance_percent": 0.4}, "LAK": {"specific_resistance_fOhm_m2": 0.119, "conductance_per_fOhm_m2": 0.9908, "perfect_crystal's_ballistic_conductance_per_fOhm_m2": {"lower grain": 1.12, "upper grain": 1.13}, "percent_of_channels_reflected": {"lower grain": 11.2, "upper grain": 12.5}, "percent_that_must_reflect_for_want_of_a_channel_at_the_same_wavevector_of_this_cell": {"lower grain": 3.0, "upper grain": 4.0}, "program's_estimate_of_the_k_sum's_error_in_the_conductance_percent": 0.4}}, "range_across_methods_as_percent_of_their_mean": 1.8, "resistivity_that_one_such_boundary_across_a_line_every_10_nm_would_add_uOhm_cm": {"r²SCAN": 1.17, "PBEsol": 1.18, "LAK": 1.19}, "the_boundary": {"about": "In r²SCAN, for the clean boundary in the periodic bicrystal. A bond joins atoms within 3.05 Å. An atom is disturbed if its neighbours lie, as a root mean square, over a tenth of the shortest bond from their places in either grain. The grains are distorted even in their middles, so the bicrystal's two boundaries interact. ", "lattice_constants_A": [3.576, 3.576, 3.576], "energy_J_m2": 0.655, "excess_volume_A3_per_A2": 0.19, "repeat's_area_A2": 31.8, "the_boundary's_plane_is": "no mirror or glide plane", "disturbed_atoms_per_nm2": 62.9, "net_bonds_missing_per_nm2": 6.3, "shortest_distances_A": {"bicrystal": {"Cu–Cu": 2.39}, "bulk": {"Cu–Cu": 2.53}}}, "its_electrons": {"method": "r²SCAN", "percent_reflected_at_0.15_eV_below_the_Fermi_level_at_it_and_0.15_eV_above": [11, 12, 13], "least_and_most_Bader_charge_e": {"between_the_crystals": {"Cu": [-0.03, 0.03]}, "in_the_lower_crystal": {"Cu": 0.0}}}, "structure": {"repeat_in_the_plane_A": [[2.5284, 0.0, 0.0], [-1.2642, 12.5785, 0.0]], "lower_crystal": {"fills_the_heights_below_A": -0.724, "vectors_A": [[-2.5284, 0.0, 0.0], [1.2642, -12.5785, 0.0], [-1.2642, 2.1599, 0.3594]], "atoms_A": [["Cu", 0.632, 6.289, 5.565]]}, "atoms_between_A": [["Cu", 0.632, 7.31, -0.545], ["Cu", -0.632, 9.472, -0.176], ["Cu", 0.632, 11.628, 0.174], ["Cu", 0.632, 1.214, 0.531], ["Cu", 1.896, 3.376, 0.905], ["Cu", 0.632, 5.532, 1.245], ["Cu", -0.632, 7.699, 1.606], ["Cu", 0.632, 9.862, 1.995], ["Cu", -0.632, 12.014, 2.323], ["Cu", 1.896, 1.603, 2.683], ["Cu", 0.632, 3.766, 3.081], ["Cu", 1.896, 5.915, 3.386], ["Cu", 0.632, 8.089, 3.761], ["Cu", -0.632, 10.253, 4.186], ["Cu", 0.632, 12.393, 4.458], ["Cu", 0.632, 1.994, 4.835], ["Cu", 1.896, 4.153, 5.284], ["Cu", 0.632, 6.289, 5.502], ["Cu", -0.632, 8.475, 5.913], ["Cu", 0.632, 10.625, 6.427], ["Cu", 0.632, 0.178, 6.552], ["Cu", 1.896, 2.354, 6.992], ["Cu", 0.632, 4.487, 7.555], ["Cu", -0.632, 6.625, 7.571], ["Cu", 0.632, 8.775, 8.085], ["Cu", 1.896, 0.441, 8.609], ["Cu", -0.632, 10.884, 8.763], ["Cu", 0.632, 2.546, 9.164], ["Cu", 0.632, 6.753, 9.619], ["Cu", 1.896, 4.617, 9.881], ["Cu", -0.632, 8.842, 10.251], ["Cu", 0.632, 0.402, 10.669], ["Cu", 0.632, 10.862, 11.123], ["Cu", 1.896, 2.493, 11.32], ["Cu", -0.632, 6.645, 11.68], ["Cu", 0.632, 4.531, 12.183], ["Cu", 0.632, 8.712, 12.403], ["Cu", 1.896, 0.268, 12.763], ["Cu", 0.632, 2.413, 13.465], ["Cu", -0.632, 10.697, 13.483], ["Cu", 0.632, 6.513, 13.772], ["Cu", 1.896, 4.442, 14.536], ["Cu", 0.632, 8.794, 14.793], ["Cu", 0.632, 0.364, 14.858], ["Cu", 0.632, 11.025, 15.784], ["Cu", 0.632, 2.65, 15.868], ["Cu", -0.632, 6.853, 15.853], ["Cu", 0.632, 4.928, 16.804], ["Cu", -0.632, 9.143, 16.933], ["Cu", 1.896, 0.752, 16.959], ["Cu", -0.632, 11.42, 17.972], ["Cu", 1.896, 3.055, 17.997], ["Cu", 0.632, 7.227, 17.985], ["Cu", 0.632, 1.148, 19.082], ["Cu", 1.896, 5.326, 19.011], ["Cu", 0.632, 9.526, 19.072], ["Cu", 0.632, 11.817, 20.135], ["Cu", 0.632, 3.441, 20.146], ["Cu", -0.632, 7.621, 20.133], ["Cu", -0.632, 9.915, 21.218], ["Cu", 1.896, 1.534, 21.223], ["Cu", 0.632, 5.72, 21.192], ["Cu", 0.632, 8.01, 22.289], ["Cu", -0.632, 12.206, 22.294], ["Cu", 1.896, 3.825, 22.298], ["Cu", 1.896, 6.11, 23.357], ["Cu", 0.632, 10.303, 23.366], ["Cu", 0.632, 1.92, 23.369], ["Cu", 0.632, 4.212, 24.448], ["Cu", -0.632, 8.4, 24.444], ["Cu", 1.896, 0.016, 24.446]], "upper_crystal": {"fills_the_heights_above_A": 24.979, "vectors_A": [[2.5284, 0.0, 0.0], [1.2642, 4.1928, 0.0], [-1.2642, -1.9058, 1.0781]], "atoms_A": [["Cu", -1.896, 15.648, 17.971]]}}, "run_times": ["r²SCAN relaxation between two leads, in our DFT code (108 atoms): 16 s on one H200.", "r²SCAN transmission in our DFT code (155 atoms): 4,062 s on one H200.", "PBEsol transmission in our DFT code (155 atoms): 2,957 s on one H200.", "LAK transmission in our DFT code (155 atoms): 5,445 s on one H200."]}